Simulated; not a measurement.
{"formula": "InSiSe3", "space_group": "C2/m", "property": "point defect", "of": {"defect": "Se vacancy", "site": ["Se", "4i", 0.3118, 0, 0.3888]}, "method": {"name": "DD-RSH-CAM supercell at one k-point, with the atoms held where r²SCAN+rVV10 left them after a search in PBEsol, and corrected for its size", "program": "VASP 6.6.1, with our DFT code for the band gap and the permittivities, and pydefect 0.10.1 for the correction", "known_error": "Seven anion vacancies' levels were 0.2 eV from measured ones on average."}, "caution": "Some of these results are doubtful; see the notes after them.", "values": {"host_band_gap_eV": 1.44, "stable_charges": [2, 1, 0], "further_charges_may_be_stable": true, "transition_levels": [{"charges": "+2/+1", "above_valence_band_eV": 0.24, "below_conduction_band_eV": 1.2}, {"charges": "+1/0", "above_valence_band_eV": 0.41, "below_conduction_band_eV": 1.03}]}, "structure": {"cell": {"a": 13.063, "b": 3.724, "c": 10.424, "beta": 91.78}, "sites": [["In", "4i", 0.0912, 0, 0.4362], ["Si", "4i", 0.403, 0, 0.2054], ["Se", "4i", 0.1432, 0, 0.9197], ["Se", "4i", 0.3118, 0, 0.3888], ["Se", "4i", 0.4239, 0, 0.7574]], "relaxed_in": "r²SCAN+rVV10", "starting_structure": "a calculated one from the Alexandria database"}, "ground_state": {"method": "r²SCAN+rVV10", "program": "our DFT code", "energy_above_hull_meV_per_atom": 112, "magnetic_order": "none"}, "notes_on_the_results": {"notes": ["From another starting structure this defect rearranged the whole cell, so a lower form exists, its energies are upper limits, and its levels may be wrong.", "Charges from +2 to −2 were calculated, in a supercell of 50 atoms whose images lie 10.4 Å apart. There, at one mean-value k-point, away from Γ, VASP relaxed ten defect structures with PBEsol, and then, with r²SCAN+rVV10, the best at each charge that the defect held. A relaxation stops, often at its first step in the second functional, once it is predicted to gain under 4 meV more in the first or 8 meV in the second, and that gain is counted. One that runs out of steps may have up to 50 meV left. The size correction (after Kumagai and Oba) uses a static permittivity of 8.6 to 19.3 by axis. Of three sites it is on the one that is lowest at a charge of 0, by 0.07 and 0.63 eV in PBEsol. Its other charges were started only there, and on another site its levels may differ.", "VASP then ran DD-RSH-CAM on three of the defect's structures and on the perfect cell, with the atoms held. Those are the states that were stable in r²SCAN or might become so, and the hybrid hasn't tested any other charge. The valence-band top is the perfect cell's highest level, moved by r²SCAN's step from its k-point to the true top, and the gap of 1.4 eV is DD-RSH-CAM's by our DFT code. DD-RSH-CAM's share of exact exchange falls from 100% at short range to 13% at long range, which is the inverse of the crystal's electronic permittivity, and is half way between at 0.4 Å.", "As the Fermi level rises through the gap, the defect's charge seems to go from +2 to +1, then 0. (+2/+1) lies 0.24 eV above the valence-band top and 1.20 eV below the conduction-band bottom. (+1/0) lies 0.41 eV above the valence-band top and 1.03 eV below the conduction-band bottom. No negative state was found to be stable in the gap.", "Counting from the valence-band top, the study from r²SCAN+rVV10's energies, in HSE06's gap of 1.3 eV, has (+2/+1) at 0.01 eV; (+1/0) at 0.21 eV. That puts (+2/+1) 1.24 eV and (+1/0) 1.04 eV below HSE06's conduction-band bottom.", "At a charge of 0, its nearest Si (at first 2.28 Å away) moves about 0.5 Å inwards. At a charge of +1, with one unpaired electron and 88% of the atoms' spin on one Si and three Se, its nearest Si (at first 2.28 Å away) moves by under 0.05 Å on average. At a charge of +2, its nearest Si (at first 2.28 Å away) moves about 0.6 Å outwards.", "That near the valence-band top, and at so high a charge, (+2/+1) may not lie in the gap at all, given the error of the correction for the cell's size.", "The study in r²SCAN has these doubts, which the hybrid hasn't tested. A separate search, for the crystal's doping limits, found this defect lower, with a formation energy at the valence-band top of 1.96 eV at a charge of −1 and 3.10 eV at −2, though perhaps on another site. So a stable charge or a level may be missing or wrong here.", "The charge +1 is stable by only 0.08 eV, which is within this method's error, so it may not be stable at all.", "The remark that a lower form exists rests on a run at a charge of +4, beyond the charges that were calculated here. So a further charge may be stable, but that doesn't show a lower form at any of these.", "The remaining notes are on the crystal's structure and ground state.", "The crystal lies 112 meV per atom above another structure of this formula, one built by analogy with a form of InSiTe₃, in space group P-31m.", "At its size, the gap in r²SCAN+rVV10 is typically 20 to 40% too narrow, by our tests, and can be under half the real one."]}, "run_times": {"this_property": ["Our DFT code, r²SCAN DFPT permittivity and Born charges with their ground state (10 atoms, 96 k-points, further k-points of its own for the field's response): 38 s on 16 vCPUs (AMD EPYC).", "Our DFT code, RPA@r²SCAN dielectric matrix at one q-point with its ground state (10 atoms, 3 k-points, 1,057 empty bands, 150 eV screening cutoff): 30 s on 16 vCPUs (Intel Xeon).", "Our DFT code, DD-RSH-CAM single point (10 atoms, 80 k-points): 1.8 min on 16 vCPUs (AMD EPYC).", "Our DFT code, DD-RSH-CAM's screened stand-in single point with band energies (10 atoms, 80 k-points, bands at 4 k-points): 4.5 min on 16 vCPUs (Intel Xeon).", "Our DFT code, r²SCAN single point, 2 runs (10 atoms): 14 s (40 k-points) and 23 s (160 k-points) on 4 vCPUs (AMD EPYC).", "Our DFT code, r²SCAN single point with band energies (10 atoms, 40 k-points, bands at 100 k-points): 13 s on 16 vCPUs (AMD EPYC).", "Our DFT code, r²SCAN single point with band energies, 2 runs (10 atoms, 40 k-points): 21 s (bands at 54 k-points) and 25 s (bands at 50 k-points) on 4 vCPUs (AMD EPYC).", "Our DFT code, HSE06 single point with band energies (10 atoms, 80 k-points, bands at 4 k-points): 3.2 min on 16 vCPUs (AMD EPYC).", "Our DFT code, r²SCAN single point with band energies (10 atoms, 96 k-points, bands at 4 k-points): 28 s on 4 vCPUs (Intel Xeon).", "Our DFT code, r²SCAN DFPT Γ-point phonons, permittivity and Born charges with their ground state (10 atoms, 96 k-points, further k-points of its own for the field's response): 44 s on 16 vCPUs (AMD EPYC).", "pydefect, finite-size charge corrections, 11 runs: 2 to 3 s each on 4 vCPUs, summing to 23 s.", "Its runs, timed or not, include those on the perfect crystal, and the semilocal search for the defect's structures."]}}